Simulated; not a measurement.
{"formula": "Y2MgRh2", "space_group": "C2/c", "property": "plasma frequency and Fermi velocity", "method": {"name": "r²SCAN", "program": "The DFT code and BoltzTraP2 26.3.1", "known_error": "In our tests on 28 metals, its plasma frequencies missed the measured ones by 13% in the median and were mostly too high, most of all in the magnets Fe and FeSn, at 1.7 and 2.6 times the measured."}, "notes": ["BoltzTraP2 interpolated the bands from 2235 irreducible k-points. The sums over the Fermi surface are at 300 K, without spin–orbit coupling. The plasma frequency is Drude's, unscreened. All electrons are taken to have one mean free path λ, which isn't calculated. Correlations that make electrons heavier are left out."], "values": {"plasma_frequency_eV": 2.84, "rms_fermi_velocity_1e5_m_per_s": 3.6, "resistivity_times_mean_free_path_1e-16_ohm_m2": 23.3, "lowest_plasma_frequency_eV": 2.69, "highest_plasma_frequency_eV": 3.01, "resistivity_times_mean_free_path_along_best_axis_1e-16_ohm_m2": 20.6, "resistivity_times_mean_free_path_along_worst_axis_1e-16_ohm_m2": 25.6}, "structure": {"cell": {"a": 10.31, "b": 5.43, "c": 7.888, "beta": 107.73}, "sites": [["Y", "8f", 0.1473, 0.1492, 0.1494], ["Mg", "4e", 0, 0.6361, 0.25], ["Rh", "8f", 0.1364, 0.3487, 0.5133]], "relaxed_in": "r²SCAN", "starting_structure": "a calculated one from the Alexandria database"}, "ground_state": {"method": "r²SCAN", "program": "dft", "energy_above_hull_meV_per_atom": 33, "magnetic_order": "none"}, "notes_on_the_results": {"notes": ["The plasma frequency is 3.01 eV at 5° from c, 2.81 along b and 2.69 at 5° from the normal to the bc plane, with a root mean square of 2.84. On their own k-mesh, these sums have 0.50 states per eV and atom at the Fermi level.", "The resistivity times λ is 20.6 × 10⁻¹⁶ Ω m² at 4° from c, 24.4 along b and 25.6 at 4° from the normal to the bc plane, with a harmonic mean of 23.3.", "The remaining notes are on the crystal's structure and ground state.", "Another structure of this formula, one from Alexandria in space group Immm, lies 32 meV per atom below the crystal."]}, "run_times": {"this_property": ["r²SCAN single point with band energies, 8 runs (10 atoms, 240 k-points): from 12 s (bands at 113 k-points) to 62 s (bands at 770 k-points) on 16 vCPUs (Intel Xeon), summing to 4.3 min.", "BoltzTraP2, band interpolation and Boltzmann transport, 4 runs (10 atoms, 6 bands): from 3 s (113 irreducible k-points) to 27 s (2,235 irreducible k-points) on 4 vCPUs (AMD EPYC), summing to 39 s.", "Together these used 71 vCPU-minutes."]}}